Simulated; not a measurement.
{"fragment": "CHCH2CCCH", "formula": "C5H4", "face": "Rh(211)", "about": "Part of a network of reactions for the thermal atomic layer deposition of Rh on itself. The slab was cut from the crystal at rev-vdW-DF2's lattice (a = 3.811 Å), and is 8.4 Å thick, with its lowest 50% of atoms held. It has (111) terraces three atoms wide, between (100) steps. In rev-vdW-DF2's tests of this slab with Cl, CO and an adatom, a finer k-mesh than the energies' moved an energy of adsorption by up to 0.02 eV (1.3%), a wider cell (where the site was the same) by 0.006 eV (0.4%), and more held layers by 0.03 eV (1.7%), where the percentages are of those energies' mean size. The clean slab has no moment in rev-vdW-DF2, but r²SCAN+rVV10 has a magnetic state that is 2 meV an atom lower, which isn't used.", "method": "Plane-wave PAW DFT. rev-vdW-DF2 made the structures and vibrations, from starts that learned potentials proposed, and r²SCAN+rVV10, optB88-vdW and RPBE are single points on those structures. optB88-vdW is close kin to rev-vdW-DF2, so their agreement shows little, and RPBE has no dispersion, so it binds large fragments too weakly. A star marks what is adsorbed. Each fragment is alone in its cell on a clean face, where a film that grows is crowded and rough. Energies are electronic, with no zero-point energy unless they say so. The slab is Rh72, with its lowest 36 atoms held, in a cell of 1.07 nm² by 25 Å, with a dipole correction. Its k-mesh is 2×2 shifted for structures and 3×3 for energies, which are extrapolated from a Gaussian smearing of 0.2 eV. Each energy had a search for lower electronic states. rev-vdW-DF2's also tested for a magnet, and the other methods have spin only where it found one. Free molecules and solids were relaxed in rev-vdW-DF2 too, in cells and meshes of their own, and each method has one cutoff for them and the slab. Atoms count as bonded within 1.22 times the sum of their covalent radii plus 0.1 Å, and hollows of different stacking aren't told apart. Wavenumbers are with the slab held still, so by the reduced mass the stretch of a bond to one of its atoms is too low, by up to about half where that atom is much the lighter.", "search": "The learned potential PET-MAD relaxed 112 starts, which were made by docking it at random sites. It then tried 96 changes to the lowest. Another learned potential relaxed 144 more starts. DFT relaxed 5 of the proposed structures.", "known_errors": ["Against 9 binding energies of H, O and small molecules on Ru, Rh and Ir, derived from measurements, the mean absolute error was 0.33 eV (29% of the mean size) in rev-vdW-DF2, 0.49 (43%) in r²SCAN+rVV10, 0.33 (29%) in optB88-vdW and 0.29 (25%) in RPBE. In rev-vdW-DF2, all of them were too strong. RPBE's error is mostly that of NH₃ and two alkanes, which it binds too weakly or not at all. In rev-vdW-DF2, 7 differences between them of over 0.2 eV (0.61 on average) were 25% off, and 100% had the right sign. So rev-vdW-DF2 missed our pass mark (0.2 eV and 25%, with differences under 50% off and 85% right in sign). Trends between faces are barely tested. No measured case had a halogen, a precursor or a large ligand, or was on Mo or a compound.", "A random 75 early fragments were searched again, about three times as hard and from another seed. In rev-vdW-DF2 that found a state over 0.1 eV lower (3% of a mean formation energy) in 6 of them, by at most 0.8 eV. The larger ones among them had had about 50 to 65 starts on PET-MAD, where later ones have 112."], "first_starts_that_became_something_else_on_PET-MAD": {"CHCCCH2C* + H*": 10, "CH2CHCCCH*": 3, "CHCHCCCH* + H*": 2, "cyclo[C(CH)CCH2CH]*": 1, "others": 2}, "formation_energy_eV": {"reaction": "5 CH4(g) → CHCH2CCCH* + 8 H2(g)", "rev-vdW-DF2": 4.72, "r²SCAN+rVV10": 5.14, "optB88-vdW": 4.89, "RPBE": 6.73, "range": "2.01 eV, 37% of their mean size (0.42 eV without RPBE)", "signs": "agree"}, "in_rev-vdW-DF2": {"bonded": "C to 2 Rh (×4)", "bonds_to_the_slab_Å": {"C1–Rh(s)": [2.04, 2.13], "C3–Rh(s)": [2.08, 2.08], "C4–Rh(s)": [2.0, 2.22], "C8–Rh(s)": [2.0, 2.06]}, "own_bonds_Å": {"C1–H2": 1.11, "C1–C3": 1.46, "C3–C4": 1.43, "C4–C5": 1.51, "C5–H6": 1.1, "C5–H7": 1.11, "C5–C8": 1.52, "C8–H9": 1.11}, "bader_charge_e": -0.66, "bader_charges_e": {"C1": -0.23, "H2": 0.05, "C3": -0.22, "C4": -0.17, "C5": 0.05, "H6": 0.04, "H7": 0.02, "C8": -0.24, "H9": 0.04}, "work_function_eV": {"clean": 5.15, "with_it": 4.67}, "d_band_centre_of_the_bonded_atoms_when_clean_eV": -1.73, "largest_move_of_a_slab_atom_Å": 0.18, "wavenumbers_cm-1": "200 227 266 306 368 381 437 473 476 565 628 663 699 853 898 944 1008 1029 1076 1118 1225 1226 1383 2868 2887 2899 2942", "poses_and_their_eV_above_it_on_the_structures_mesh": [["C to 2 Rh (×4)", 0.0], ["C to 2 Rh (×4)", 0.03], ["C to 2 Rh (×4)", 0.14], ["C to 2 Rh (×3); C to 3 Rh; H to 1 Rh", 0.15], ["C to 2 Rh (×3); C to 1 Rh", 0.24]], "structure_Å": "C1 0.00 0.00 0.97; H2 0.13 -0.14 2.06; C3 0.31 1.33 0.44; C4 -0.53 2.47 0.61; C5 -1.61 2.42 1.67; H6 -2.15 3.39 1.74; H7 -1.11 2.25 2.65; C8 -2.61 1.30 1.41; H9 -3.08 0.91 2.34; Rh(s) -1.97 -0.21 0.17; Rh(s) 0.13 -1.82 0.06; Rh(s) -0.64 1.51 -1.39; Rh(s) 1.86 2.25 -0.61; Rh(s) -0.25 4.05 -0.57; Rh(s) -4.06 1.42 0.04"}, "run_times": ["a search for a fragment's poses with the learned potential PET-MAD (81 atoms): 853 s on 16 vCPUs (Intel Xeon).", "relaxations with a learned potential, and not DFT (81 atoms): 25 s on one shared H100.", "rev-vdW-DF2 relaxation of a slab, 6 runs (72 to 81 atoms): 34 to 236 s each on 16 vCPUs (AMD EPYC, Intel Xeon).", "rev-vdW-DF2 single point on a slab, with a search for lower electronic states, 3 runs (72 to 81 atoms): 25 to 576 s each on 16 vCPUs (AMD EPYC).", "r²SCAN+rVV10 single point on a slab, with a search for lower electronic states, 2 runs (72 to 81 atoms): 122 to 536 s each on 16 vCPUs (AMD EPYC, Intel Xeon).", "optB88-vdW single point on a slab, with a search for lower electronic states, 2 runs (72 to 81 atoms): 38 to 68 s each on 16 vCPUs (AMD EPYC).", "RPBE single point on a slab, with a search for lower electronic states, 2 runs (72 to 81 atoms): 29 to 130 s each on 16 vCPUs (AMD EPYC, Intel Xeon).", "rev-vdW-DF2 force constants of an adsorbate by finite differences in the DFT code, 2 runs (81 atoms): 377 to 1,541 s each on 16 vCPUs (AMD EPYC)."]}